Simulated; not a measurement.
{"formula": "Ag3AuSe2", "space_group": "I4_132", "property": "Raman spectrum", "method": {"name": "harmonic modes at Γ, from force constants, Born charges and Raman tensors by perturbation theory in r²SCAN, with Placzek's formula for a powder's areas at 532 nm and 300 K, off resonance", "program": "The DFT code, with our own scripts for the modes, their symmetries and their areas", "known_error": "In our tests on 40 insulators, half of 110 measured Raman lines were met within 1.4%, and nine in ten within 7%."}, "notes": ["Strongest means of largest area. Widths aren't calculated, and a narrow line may stand taller.", "Only a few kinds of bond are examined in naming a mode's motion, so it may also stretch others.", "The values leave out spin–orbit coupling.", "The remaining notes are on the crystal's structure and ground state.", "r²SCAN puts Cu's and Ag's filled d levels too high, so such a compound's gap is typically 0.6 to 1.1 eV too narrow, and can close."], "caution": "Some of these results are doubtful; see the notes after them.", "values": {"lines_allowed_by_symmetry": 16, "strongest_line_cm-1": null, "strongest_line_percent_of_area": null, "strongest_line_efficiency_1e-9_per_cm_per_sr": null, "total_efficiency_1e-9_per_cm_per_sr": null, "lines": [{"frequency_cm-1": 30, "symmetry": "E", "area_percent_of_strongest": null, "kinetic_energy_and_motion": "Ag 59%, Au 25%, Se 15%"}, {"frequency_cm-1": 34, "symmetry": "T2", "area_percent_of_strongest": null, "kinetic_energy_and_motion": "Au 50%, Ag 38%"}, {"frequency_cm-1": 52, "symmetry": "T2", "area_percent_of_strongest": null, "kinetic_energy_and_motion": "Ag 86%"}, {"frequency_cm-1": 52, "symmetry": "E", "area_percent_of_strongest": null, "kinetic_energy_and_motion": "Ag 57%, Au 37%"}, {"frequency_cm-1": 58, "symmetry": "T2", "area_percent_of_strongest": null, "kinetic_energy_and_motion": "Ag 70%, Se 21%"}, {"frequency_cm-1": 66, "symmetry": "A1", "area_percent_of_strongest": null, "kinetic_energy_and_motion": "Ag 99%"}, {"frequency_cm-1": 74, "symmetry": "T2", "area_percent_of_strongest": null, "kinetic_energy_and_motion": "Ag 65%, Au 33%"}, {"frequency_cm-1": 76, "symmetry": "E", "area_percent_of_strongest": null, "kinetic_energy_and_motion": "Ag 51%, Au 34%"}, {"frequency_cm-1": 83, "symmetry": "T2", "area_percent_of_strongest": null, "kinetic_energy_and_motion": "Ag 98%"}, {"frequency_cm-1": 89, "symmetry": "E", "area_percent_of_strongest": null, "kinetic_energy_and_motion": "Se 66%, Ag 30%"}, {"frequency_cm-1": 104, "symmetry": "T2", "area_percent_of_strongest": null, "kinetic_energy_and_motion": "Ag 94%"}, {"frequency_cm-1": 148, "symmetry": "T2", "area_percent_of_strongest": null, "kinetic_energy_and_motion": "Se 67%, Ag 33%"}, {"frequency_cm-1": 152, "symmetry": "E", "area_percent_of_strongest": null, "kinetic_energy_and_motion": "Se 97%"}, {"frequency_cm-1": 153, "symmetry": "T2", "area_percent_of_strongest": null, "kinetic_energy_and_motion": "Se 86%"}, {"frequency_cm-1": 180, "symmetry": "T2", "area_percent_of_strongest": null, "kinetic_energy_and_motion": "Se 98%; stretches Au–Se"}, {"frequency_cm-1": 184, "symmetry": "A1", "area_percent_of_strongest": null, "kinetic_energy_and_motion": "Se 99%; stretches Au–Se"}], "optical_modes_by_where_symmetry_allows_them": {"Raman": "2A1 + 5E + 9T2", "infrared": "9T1", "neither Raman nor infrared": "3A2"}, "mean_electronic_permittivity": 13.03}, "structure": {"cell": {"a": 10.036}, "sites": [["Ag", "24f", 0.3708, 0, 0.25], ["Au", "8a", 0.125, 0.125, 0.125], ["Se", "16e", 0.2675, 0.2675, 0.2675]], "relaxed_in": "r²SCAN", "starting_structure": "a measured one from the Crystallography Open Database"}, "ground_state": {"method": "r²SCAN", "program": "dft", "energy_above_hull_meV_per_atom": 0, "magnetic_order": "none"}, "notes_on_the_results": {"notes": ["In r²SCAN the least direct gap is only 0.43 eV, under our limit of 0.7 eV, below which a response of third order depends strongly on the gap, and may not be converged. So the lines' areas are unsettled, and nothing that rests on them counts as a value.", "Its lines under 50 cm⁻¹ aren't counted among the strongest, in the shares or in the efficiencies. They lie close to the laser's own line, and their areas go nearly as the inverse square of an unsure frequency. As calculated, and in percent of the strongest line above 50 cm⁻¹, those areas are under 1 at 30 and 7 at 34 cm⁻¹.", "By the unsettled areas, the line of largest area above 50 cm⁻¹, at 89 cm⁻¹ and of symmetry E, has an efficiency of 17927 × 10⁻⁹ per cm and steradian, and 41% of the area of all the lines above 50 cm⁻¹. Together, they have 43967 × 10⁻⁹ per cm and steradian.", "With a least direct gap of only 0.43 eV in r²SCAN, the Raman strengths are rough, and in our test a gap of 1.2 eV gave ZnO the wrong strongest line. They grow fast as a gap narrows, so any error in the gap shows in them, and a laser of 2.33 eV that is near the real gap, or above it, gives other strengths, by resonance.", "A separate calculation of its harmonic spectrum, by frozen waves, found no imaginary mode at its own wavevectors.", "The remaining notes are on the crystal's structure and ground state.", "The ground state's band edges weren't searched for again with spin–orbit coupling, so its gap with that may be too wide."]}, "run_times": {"this_property": ["r²SCAN DFPT Γ-point phonons, permittivity and Born charges with their ground state (24 atoms, 5×5×5 k-mesh, further k-points of its own for the field's response): 10 min on 16 vCPUs (Intel Xeon).", "r²SCAN DFPT Raman tensors and χ⁽²⁾ with their ground state (24 atoms, 3×3×3 k-mesh, 7×7×7 k-mesh for the density and further k-points of its own for the field's response): 52 min on 16 vCPUs (Intel Xeon).", "Together these used 17 vCPU-hours."]}}